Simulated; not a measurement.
{"formula": "SrPtAsO6", "space_group": "P312", "property": "Bader charges", "method": {"name": "r²SCAN, with Bader's analysis of the density", "program": "our DFT code", "known_error": "In our tests on over 100 crystals, our DFT code's and VASP's mean charges of an element differed by 0.01 e in the median, and by about 0.3 e at most, in perchlorates, where our DFT code's match a calculation with all the electrons."}, "notes": ["A Bader charge is not an oxidation state: in a salt it's usually smaller, and in an alloy it also counts how the atoms share the space.", "Our own script averages the atoms' charges, and gives any maximum of the density on a bond between two like atoms of a non-metal or metalloid to those atoms.", "Electrons between the atoms, as in an electride, count as an atom's unless the density has a maximum there.", "The values leave out spin–orbit coupling.", "The remaining notes are on the crystal's structure and ground state.", "Without a U, r²SCAN can turn an insulating oxide or halide with moments into a metal.", "r²SCAN can give a metal moments that are too large, or that the real one lacks, and can choose the wrong order."], "caution": "The crystal's structure or ground state is in some doubt; see the notes after the results.", "values": {"mean_charges_e": {"Sr": 1.72, "Pt": 1.8, "As": 2.83, "O": -1.06}, "mean_basin_volumes_Å3": {"Sr": 17.7, "Pt": 12.2, "As": 6.0, "O": 14.1}}, "structure": {"cell": {"a": 5.062, "c": 5.417}, "sites": [["Sr", "1a", 0, 0, 0], ["Pt", "1d", "1/3", "2/3", 0.5], ["As", "1f", "2/3", "1/3", 0.5], ["O", "6l", 0.3835, 0.0199, 0.3067]], "relaxed_in": "r²SCAN", "starting_structure": "a calculated one from the Alexandria database"}, "ground_state": {"method": "r²SCAN", "program": "our DFT code", "energy_above_hull_meV_per_atom": 61, "magnetic_order": "ferromagnetic", "kind_of_order_is_decided_in_this_method": false}, "notes_on_the_results": {"notes": ["The remaining notes are on the crystal's structure and ground state.", "The magnetic order is undecided, since the lowest states are too close to rank with confidence.", "The Pt ions lie on a symmetry axis and, by a rough count from the net moment, may have their d level partly filled. Uniform strains that split it led to no clearly lower state, but no run started from a Jahn–Teller distortion that alternates from ion to ion. So r²SCAN could have missed a gap that needs such a distortion, or an order of the orbitals or charges."]}, "run_times": {"this_property": ["Our DFT code, r²SCAN single point with Bader charges (9 atoms, 1,440 k-points, spin-polarised): 38 s on 16 vCPUs (AMD EPYC)."]}}